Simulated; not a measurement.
{"material": "amorphous SiO₂/largely crystalline HfO₂ with an oxide layer of 75% Ba and 25% Tb", "family": "dipole layers between amorphous silica and largely crystalline hafnia", "design": {"dopant": "Tb", "codopant": "Ba", "share": 75}, "added_cations_1e14_per_cm2": {"Ba": 5.44, "Tb": 1.81}, "method": "Learned potentials made this structure. NEP89 quenched the two films, and PET-MAD relaxed them, and then, with every mass set to 25 u, melted the middle of the stack at 5000 K, held it at 3200 K for 4.5 ps, cooled it to 1400 K in 9 ps and then to 100 K, and relaxed it. r²SCAN in our DFT code at 500 eV (PAW, Γ point, dipole correction) then relaxed it for up to 12 steps, towards 0.12 eV/Å. Atoms tagged 0 stayed where the potentials put them, and those tagged 2 moved as one body. The undoped stacks' and crystalline oxides' values were calculated beforehand in our DFT code, with the same PAW files. A threshold shift is the vacuum step of a blank, which is the same stack with a layer of HfO₂, less this stack's. The learned potential is poor for open 4f shells, so it melted Y in place of Tb, and only the DFT relaxation tells the two apart. There Tb is trivalent, with its 4f electrons held in the core, so their levels are left out of the gap.", "check_against_measurements": "This method missed its check: for six elements, differences between mean shifts were 0.32 V off, where 0.25 was allowed and predicting no change gives 0.44. That supports a large change's direction, and not its size. The other quantities are unchecked. No measured shift was compared for Ba. No measured shift was compared for Tb.", "limits": "There is no silicon channel, gate metal or fixed charge, and the layer was put at the interface by hand. The potentials have no explicit long-range electrostatics. PET-MAD's energies favour large dipoles more than r²SCAN's do, so it probably exaggerates differences between layers. The slab's free faces can set its gap. The melt's height is fixed by an assumed volume for each oxide, which the added thickness mostly repeats.", "note": "This is one small glass. Its step scatters from glass to glass by 0.6 to 1.2 V, depending on the layer, so only the mean of many is a prediction. A state's shares are as our DFT code divides it among the atoms, and another division would give other shares.", "caution": "Some of these results are doubtful; see the notes after them.", "zero_of_the_shifts": "The blank only adds HfO₂ to HfO₂, which should shift nothing, yet its vacuum step lies 0.26 ± 0.05 V from that of the stack with no layer, for an unknown cause. So the zero of these shifts is unsure by about that much, and those from the blank were mostly more negative than the measured ones.", "threshold_shift_of_all_cells_V": {"mean": -1.059, "standard_error": 0.084, "cells": 127, "mean_from_the_stack_with_no_layer": -0.798}, "r2SCAN": {"vacuum_step_hafnia_less_silica_eV": 1.113, "slab_gap_eV": 2.746, "highest_filled_state_shares": {"O": 0.92, "Si": 0.0, "Hf": 0.02, "Ba": 0.04, "Tb": 0.03}, "lowest_empty_state_shares": {"O": 0.68, "Si": 0.32, "Hf": 0.0, "Ba": 0.01, "Tb": 0.0}, "threshold_shift_V": -2.139, "largest_force_left_eV_per_angstrom": 0.1, "dopants": {"Ba": {"effective_coordination_number": 5.35, "oxygen_bond_angstrom": 2.664, "share_of_its_oxygens_on_Si": 0.5, "share_of_its_oxygens_on_Hf": 0.5}, "Tb": {"effective_coordination_number": 5.05, "oxygen_bond_angstrom": 2.24, "share_of_its_oxygens_on_Si": 0.4, "share_of_its_oxygens_on_Hf": 0.6}}, "Si_O_Si_bridges": 45, "oxygens_on_one_Si": 6, "O_O_bonds": 0}, "structure_from_the_learned_potentials": {"cell_angstrom": [10.5, 10.5, 30.0], "elements": "O Si O Si O O O O O O Si O Si O O O O Si O Si O O O Si O O Si O O O O Si Si Si O O Si O Si O O O O O O O Si Si Si O Si O Si Si O Si O O O O Si O Si Si O O O O O O Si O O Hf O O O O O O O Hf O O Hf O O Hf Hf Hf Hf O O O O O Hf O O O O O Hf O Hf Hf Hf O Hf O Hf Hf O O O Hf O Hf Hf O O O O Hf O O O O O O Hf O O Hf O O Hf O O Hf Hf O O O Ba Ba O O O O Ba Ba Ba O O O O O Ba Tb Tb", "tags": "10001100010110110101101110011001111100011100111000100111100001000000010011211212221112221112221121211221212112211211211221221222211222112112221111111111111111111", "positions_angstrom": [[1.228, 3.08, 10.668], [8.499, 0.38, 6.715], [6.005, 5.307, 8.308], [9.253, 5.872, 7.25], [8.517, 4.095, 12.206], [7.007, 3.661, 10.144], [2.183, 1.842, 8.496], [8.112, 10.235, 8.158], [0.698, 2.908, 6.576], [5.997, 9.094, 9.602], [9.8, 2.844, 7.423], [9.736, 6.172, 11.048], [0.928, 1.86, 9.662], [5.594, 0.103, 7.689], [4.156, 2.143, 12.214], [9.059, 0.417, 11.468], [1.512, 9.627, 8.165], [6.326, 8.427, 11.067], [10.091, 1.973, 8.759], [9.066, 7.295, 10.118], [4.436, 3.863, 10.157], [7.318, 10.379, 5.703], [6.786, 0.958, 10.056], [4.291, 3.672, 11.821], [3.374, 3.425, 15.186], [7.854, 5.862, 6.418], [1.434, 7.113, 6.401], [0.38, 9.291, 12.577], [2.852, 8.43, 10.132], [1.994, 0.681, 6.136], [9.397, 4.352, 7.789], [1.346, 8.561, 13.737], [10.337, 9.926, 11.222], [1.463, 3.569, 12.259], [0.677, 7.553, 14.779], [3.595, 9.973, 12.153], [5.011, 2.874, 6.5], [5.503, 6.865, 6.2], [4.252, 7.87, 6.208], [4.959, 7.751, 11.608], [2.458, 7.674, 12.756], [0.922, 0.448, 10.476], [9.069, 6.907, 8.514], [4.816, 9.271, 5.492], [9.842, 8.728, 10.231], [5.756, 4.223, 12.397], [7.115, 3.522, 11.766], [2.5, 8.381, 8.556], [2.096, 2.129, 6.892], [8.59, 2.023, 6.693], [3.446, 8.457, 11.724], [5.71, 4.23, 5.919], [5.738, 3.947, 9.184], [9.477, 5.415, 12.493], [8.831, 6.167, 13.694], [7.472, 0.612, 11.538], [0.435, 4.709, 12.798], [1.685, 7.072, 8.021], [0.053, 6.23, 6.282], [9.991, 10.393, 6.409], [1.025, 9.971, 6.635], [7.118, 1.97, 12.332], [6.66, 10.376, 8.871], [6.28, 5.552, 6.707], [3.852, 8.416, 7.675], [5.303, 1.534, 5.618], [3.381, 3.003, 6.466], [5.571, 2.79, 8.045], [1.128, 8.597, 5.806], [3.835, 8.446, 17.136], [5.718, 0.02, 6.066], [2.946, 6.941, 5.715], [8.268, 4.258, 16.87], [5.143, 7.062, 17.609], [6.505, 9.299, 22.688], [6.762, 8.426, 17.658], [5.279, 6.086, 15.953], [6.502, 4.052, 22.689], [6.832, 3.128, 19.586], [8.255, 3.726, 24.5], [8.255, 8.978, 24.501], [4.753, 5.166, 22.983], [1.355, 2.315, 13.216], [9.741, 0.198, 18.633], [8.164, 9.455, 18.923], [10.004, 9.3, 22.685], [1.261, 1.284, 24.448], [8.253, 10.415, 22.975], [1.006, 4.04, 19.221], [2.988, 1.463, 20.336], [8.246, 4.336, 18.835], [10.007, 1.326, 22.494], [4.755, 1.284, 24.447], [3.001, 4.053, 22.69], [4.68, 2.611, 20.67], [6.441, 5.669, 18.772], [4.755, 10.414, 22.976], [4.706, 0.14, 20.869], [1.252, 3.724, 24.508], [10.035, 5.517, 18.779], [1.203, 2.53, 20.575], [6.504, 6.576, 22.498], [3.003, 7.83, 24.079], [9.612, 8.078, 18.367], [3.003, 2.577, 24.075], [4.872, 4.08, 19.28], [10.004, 2.58, 24.076], [8.234, 5.462, 20.763], [10.147, 1.197, 20.327], [1.249, 8.977, 24.502], [1.254, 5.165, 22.982], [10.096, 7.02, 20.072], [8.226, 0.334, 20.81], [3.006, 1.33, 22.487], [6.656, 0.38, 18.693], [3.114, 6.818, 20.304], [4.75, 3.724, 24.503], [6.552, 6.793, 20.488], [3.035, 2.559, 16.97], [10.007, 4.049, 22.689], [8.247, 1.287, 24.445], [1.385, 5.41, 20.736], [1.26, 6.537, 24.451], [1.253, 10.416, 22.974], [4.806, 5.442, 20.934], [3.008, 6.58, 22.495], [3.002, 9.304, 22.693], [10.003, 6.576, 22.498], [8.256, 6.536, 24.453], [1.286, 0.09, 20.825], [6.304, 1.341, 20.422], [6.502, 1.327, 22.489], [4.755, 8.974, 24.501], [6.505, 7.828, 24.08], [1.366, 3.884, 17.212], [3.637, 5.839, 18.606], [10.004, 7.832, 24.077], [4.964, 3.218, 17.521], [1.449, 7.823, 19.861], [6.502, 2.579, 24.073], [8.256, 5.166, 22.98], [4.754, 6.533, 24.457], [1.678, 1.353, 16.083], [4.526, 1.047, 15.793], [10.333, 2.843, 15.532], [8.819, 6.785, 16.104], [6.787, 9.71, 11.998], [3.226, 0.763, 18.433], [8.14, 8.088, 20.433], [7.546, 7.43, 10.741], [1.365, 9.486, 17.357], [2.848, 5.87, 15.007], [6.035, 3.648, 15.391], [9.68, 2.954, 19.257], [2.119, 9.682, 14.546], [4.896, 7.814, 19.892], [2.944, 3.269, 19.076], [2.915, 4.422, 12.253], [3.938, 0.786, 10.151], [3.046, 1.1, 14.151], [4.948, 10.292, 17.432]]}, "structure_after_r2SCAN": {"cell_angstrom": [10.5, 10.5, 30.0], "elements": "O Si O Si O O O O O O Si O Si O O O O Si O Si O O O Si O O Si O O O O Si Si Si O O Si O Si O O O O O O O Si Si Si O Si O Si Si O Si O O O O Si O Si Si O O O O O O Si O O Hf O O O O O O O Hf O O Hf O O Hf Hf Hf Hf O O O O O Hf O O O O O Hf O Hf Hf Hf O Hf O Hf Hf O O O Hf O Hf Hf O O O O Hf O O O O O O Hf O O Hf O O Hf O O Hf Hf O O O Ba Ba O O O O Ba Ba Ba O O O O O Ba Tb Tb", "tags": "10001100010110110101101110011001111100011100111000100111100001000000010011211212221112221112221121211221212112211211211221221222211222112112221111111111111111111", "positions_angstrom": [[1.229, 3.083, 10.671], [8.499, 0.38, 6.715], [6.005, 5.307, 8.308], [9.253, 5.872, 7.25], [8.533, 4.161, 12.154], [7.044, 3.617, 10.07], [2.183, 1.842, 8.496], [8.112, 10.235, 8.158], [0.698, 2.908, 6.576], [6.06, 9.068, 9.588], [9.8, 2.844, 7.423], [9.86, 6.109, 10.913], [0.93, 1.872, 9.672], [5.594, 0.103, 7.689], [4.266, 2.181, 12.014], [9.107, 0.398, 11.45], [1.512, 9.627, 8.165], [6.421, 8.414, 11.055], [10.091, 1.973, 8.759], [9.148, 7.288, 10.105], [4.435, 3.973, 10.111], [7.318, 10.379, 5.703], [6.806, 0.952, 10.048], [4.336, 3.743, 11.779], [4.092, 3.684, 14.794], [7.854, 5.862, 6.418], [1.434, 7.113, 6.401], [0.469, 9.283, 12.542], [2.914, 8.441, 10.1], [1.994, 0.681, 6.136], [9.397, 4.352, 7.789], [1.552, 8.614, 13.641], [10.393, 9.917, 11.206], [1.536, 3.591, 12.262], [0.987, 7.584, 14.699], [3.848, 9.965, 12.032], [5.011, 2.874, 6.5], [5.503, 6.865, 6.2], [4.252, 7.87, 6.208], [5.07, 7.681, 11.546], [2.609, 7.708, 12.664], [0.96, 0.446, 10.452], [9.069, 6.907, 8.514], [4.816, 9.271, 5.492], [9.926, 8.719, 10.201], [5.825, 4.279, 12.277], [7.167, 3.534, 11.689], [2.5, 8.381, 8.556], [2.096, 2.129, 6.892], [8.59, 2.023, 6.693], [3.604, 8.451, 11.647], [5.71, 4.23, 5.919], [5.738, 3.947, 9.184], [9.559, 5.445, 12.398], [8.914, 6.367, 13.463], [7.518, 0.615, 11.52], [0.457, 4.686, 12.763], [1.685, 7.072, 8.021], [0.053, 6.23, 6.282], [9.991, 10.393, 6.409], [1.025, 9.971, 6.635], [7.206, 1.994, 12.289], [6.66, 10.376, 8.871], [6.28, 5.552, 6.707], [3.852, 8.416, 7.675], [5.303, 1.534, 5.618], [3.381, 3.003, 6.466], [5.571, 2.79, 8.045], [1.128, 8.597, 5.806], [4.57, 8.784, 16.712], [5.718, 0.02, 6.066], [2.946, 6.941, 5.715], [8.979, 4.541, 16.505], [5.867, 7.417, 17.194], [7.328, 9.661, 22.212], [7.508, 8.773, 17.276], [5.948, 6.41, 15.567], [7.325, 4.414, 22.213], [7.651, 3.509, 19.197], [9.078, 4.088, 24.024], [9.078, 9.34, 24.025], [5.576, 5.529, 22.506], [1.564, 2.346, 13.223], [10.495, 0.629, 18.1], [8.949, 9.837, 18.504], [10.826, 9.662, 22.208], [2.084, 1.646, 23.971], [9.076, 10.777, 22.498], [1.816, 4.407, 18.784], [3.799, 1.843, 19.899], [9.043, 4.699, 18.453], [10.83, 1.688, 22.017], [5.578, 1.646, 23.971], [3.824, 4.416, 22.214], [5.496, 2.975, 20.216], [7.242, 6.032, 18.302], [5.578, 10.776, 22.499], [5.535, 0.5, 20.384], [2.075, 4.086, 24.032], [10.842, 5.877, 18.347], [1.992, 2.906, 20.129], [7.327, 6.939, 22.022], [3.826, 8.192, 23.603], [10.374, 8.445, 17.998], [3.826, 2.939, 23.598], [5.679, 4.418, 18.816], [10.827, 2.942, 23.599], [9.06, 5.864, 20.298], [10.961, 1.566, 19.857], [2.072, 9.339, 24.026], [2.077, 5.527, 22.506], [10.844, 7.36, 19.678], [9.053, 0.682, 20.325], [3.829, 1.692, 22.011], [7.502, 0.795, 18.2], [3.888, 7.157, 19.88], [5.573, 4.086, 24.027], [7.327, 7.176, 20.023], [3.812, 2.821, 16.57], [10.83, 4.411, 22.212], [9.07, 1.649, 23.969], [2.213, 5.75, 20.294], [2.083, 6.899, 23.975], [2.076, 10.778, 22.498], [5.614, 5.794, 20.451], [3.831, 6.942, 22.019], [3.825, 9.667, 22.216], [10.826, 6.938, 22.022], [9.079, 6.898, 23.977], [2.081, 0.451, 20.312], [7.117, 1.704, 19.958], [7.325, 1.689, 22.013], [5.578, 9.336, 24.025], [7.328, 8.19, 23.603], [2.131, 4.182, 16.776], [4.379, 6.174, 18.14], [10.827, 8.194, 23.601], [5.778, 3.422, 17.113], [2.22, 8.158, 19.468], [7.325, 2.941, 23.596], [9.079, 5.528, 22.504], [5.577, 6.896, 23.981], [2.408, 1.547, 15.9], [5.122, 1.245, 15.368], [10.75, 2.673, 15.783], [9.278, 7.08, 15.849], [6.864, 9.7, 11.985], [4.041, 1.092, 18.048], [8.892, 8.472, 20.021], [7.648, 7.432, 10.739], [2.125, 9.715, 17.167], [3.264, 6.03, 15.11], [6.756, 4.095, 14.992], [10.502, 3.297, 18.73], [2.305, 9.799, 14.365], [5.652, 8.166, 19.437], [3.747, 3.629, 18.636], [2.951, 4.471, 12.172], [3.956, 0.803, 10.059], [3.445, 1.142, 13.953], [5.727, 10.619, 17.051]]}, "notes_on_the_results": {"known_limit": "Where our DFT code holds a lanthanide's 4f shell in the core, it uses pslibrary's PAW files with an added f projector. That projector was set by agreement with VASP, so a repeat in VASP isn't wholly independent. "}, "run_times": ["melt and quench of 2 cells with the learned potential PET-MAD, 64 runs (161 atoms): 2,252 to 5,806 s each on 4 vCPUs (AMD EPYC, Intel Xeon).", "r²SCAN relaxation in our DFT code, 127 runs (161 atoms): 147 to 1,047 s each on 16 vCPUs (AMD EPYC, Intel Xeon).", "HSE06 single point in our DFT code, 4 runs (161 atoms): 501 to 868 s each on 16 vCPUs (AMD EPYC, Intel Xeon)."]}